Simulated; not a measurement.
{"formula": "Mg2Pd4Pt2P", "space_group": "I4/mmm", "property": "plasma frequency and Fermi velocity", "method": {"name": "r²SCAN", "program": "The DFT code and BoltzTraP2 26.3.1", "known_error": "In our tests on 28 metals, its plasma frequencies missed the measured ones by 13% in the median and were mostly too high, most of all in the magnets Fe and FeSn, at 1.7 and 2.6 times the measured."}, "notes": ["BoltzTraP2 interpolated the bands from 330 irreducible k-points. The sums over the Fermi surface are at 300 K, without spin–orbit coupling. The plasma frequency is Drude's, unscreened. All electrons are taken to have one mean free path λ, which isn't calculated. Correlations that make electrons heavier are left out."], "structure": {"cell": {"a": 5.882, "c": 8.328}, "sites": [["Mg", "4d", 0, 0.5, 0.25], ["Pd", "8h", 0.2661, 0.2661, 0], ["Pt", "4e", 0, 0, 0.2643], ["P", "2a", 0, 0, 0]], "relaxed_in": "r²SCAN", "starting_structure": "a calculated one from the Alexandria database"}, "values": {"plasma_frequency_eV": 3.9, "rms_fermi_velocity_1e5_m_per_s": 4.88, "resistivity_times_mean_free_path_1e-16_ohm_m2": 17.1, "lowest_plasma_frequency_eV": 3.78, "highest_plasma_frequency_eV": 3.97, "resistivity_times_mean_free_path_along_best_axis_1e-16_ohm_m2": 17.1, "resistivity_times_mean_free_path_along_worst_axis_1e-16_ohm_m2": 17.2}, "ground_state": {"method": "r²SCAN", "program": "dft", "energy_above_hull_meV_per_atom": 40, "magnetic_order": "none"}, "notes_on_the_results": {"notes": ["The plasma frequency is 3.97 eV in the ab plane and 3.78 along c, with a root mean square of 3.90. On their own k-mesh, these sums have 0.39 states per eV and atom at the Fermi level.", "The resistivity times λ is 17.1 × 10⁻¹⁶ Ω m² in the ab plane and 17.2 along c, with a harmonic mean of 17.1."]}, "run_times": {"this_property": ["r²SCAN single point with band energies, 2 runs (9 atoms, 7×7×7 k-mesh): 16 s (bands at 59 k-points) and 22 s (bands at 126 k-points) on 4 vCPUs (AMD EPYC).", "r²SCAN single point with band energies, 3 runs (9 atoms, 7×7×7 k-mesh): from 13 s to 18 s (both of those: bands at 320 k-points) on 16 vCPUs (AMD EPYC), summing to 45 s.", "BoltzTraP2, band interpolation and Boltzmann transport, 3 runs (9 atoms, 5 bands): from 7 s (59 irreducible k-points) to 12 s (126 irreducible k-points) on 4 vCPUs (AMD EPYC), summing to 27 s.", "Together these used 16 vCPU-minutes."]}}